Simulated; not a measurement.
{"formula": "CsAsS", "space_group": "C2/m", "property": "refractive index and optical absorption", "method": {"name": "r²SCAN+rVV10 by independent particles, moved to HSE06's gap, without excitons, local fields, phonons or spin–orbit coupling", "program": "dft", "known_error": "In our tests on 54 crystals with direct gaps over 1.2 eV, it missed the refractive index measured below the gap by 3% on average, while Abbe numbers were about a quarter too high, and absorption near the edge was often only half the measured."}, "notes": ["The onsets share the error of HSE06's gap. In our tests on 150 semiconductors to which it gave 1 to 4 eV, HSE06 missed the measured gap by 0.3 eV on average, and was up to about 1 eV too narrow in ionic ones.", "Coordinates of k are in the reciprocal axes of the conventional cell."], "caution": "Some of these results are doubtful; see the notes after them.", "structure": {"cell": {"a": 12.781, "b": 3.975, "c": 7.939, "beta": 105.29}, "sites": [["Cs", "4i", 0.0851, 0, 0.3101], ["As", "4i", 0.3174, 0, 0.0361], ["S", "4i", 0.3601, 0, 0.3206]], "relaxed_in": "r²SCAN+rVV10", "starting_structure": "a calculated one from the Alexandria database"}, "values": {"refractive_index_at_long_wavelengths": 2.52, "electronic_permittivity": 6.33, "refractive_index_at_589_nm": 2.31, "refractive_index_at_589_nm_by_polarisation": {"along b": 2.13, "at 21° from a": 2.13, "at 36° from c": 2.62}, "birefringence_at_long_wavelengths": 0.618, "birefringence_at_589_nm": 0.496, "abbe_number": null, "onset_of_direct_absorption_at_1_per_μm_eV": 1.22, "onset_above_band_gap_eV": 0.05, "onset_of_direct_absorption_at_10_per_μm_eV": 1.25, "direct_absorption_at_589_nm_per_μm": 3.2, "efficiency_of_an_ideal_solar_cell_0.5_μm_thick_by_direct_absorption_percent": 30.8}, "ground_state": {"method": "r²SCAN+rVV10", "program": "dft", "energy_above_hull_meV_per_atom": 50, "magnetic_order": "none"}, "notes_on_the_results": {"notes": ["Every transition is moved up by 0.46 eV, which makes the least direct gap 1.22 eV, as in HSE06. The band gap in HSE06 is 1.17 eV, and without phonons nothing is absorbed between the two.", "The transition across r²SCAN+rVV10's least direct gap, at the zone-boundary point k = (0, 0, 0.5), is weak: its Kane energy 2|p|²/m is 0.82 eV, as a mean over polarisations. The first transition at that point whose mean Kane energy is 1 eV or more lies 3.05 eV higher. But absorption is strong just above that gap, so the transition across the least direct gap doesn't describe the edge.", "Some polarisation reaches 1 per μm at 1.22 eV, and at 1.34 eV all of them do, a spread of 0.12 eV. The first polarisation lies along b and the last at 19° from c, 90° apart.", "Up to 8 eV, the mean ε₂, smoothed by 0.1 eV, has peaks of 4.6 at 1.4 eV, 6.3 at 3.4 eV, 6.0 at 5.8 eV and 6.7 at 7.1 eV.", "Light of 589 nm lies above the direct gap, so the index there is the real part of a complex one, which we haven't tested and which can change fast with the wavelength. The mean index rises by 0.4196 from 656 to 486 nm, for an Abbe number of 3.1, which doesn't count, since the crystal absorbs at or near those wavelengths.", "Sunlight (AM1.5G) offers 41.7 mA/cm² above the band gap of 1.17 eV, of which a film 500 nm thick on a mirror, with no reflection at its front, absorbs 38.5 by direct transitions. With only the radiative loss of a perfect absorber with that gap, a film's efficiency would be 30.8%.", "The remaining notes are on the crystal's structure and ground state.", "At its size, the gap in r²SCAN+rVV10 is typically 20 to 40% too narrow, by our tests, and can be under half the real one."]}, "run_times": {"this_property": ["HSE06 single point with band energies (6 atoms, 96 k-points, bands at 4 k-points): 15 s on 16 vCPUs (Intel Xeon).", "r²SCAN+rVV10 single point with independent-particle optics (6 atoms, 200 k-points, 100-point k-mesh for the optics, 65 bands, k·p interpolation between the k-points): 48 s on 4 vCPUs (Intel Xeon).", "r²SCAN+rVV10 single point with independent-particle optics (6 atoms, 200 k-points, 1 k-point for the optics, 11 empty bands): 31 s on 4 vCPUs (Intel Xeon).", "Together these used 9.3 vCPU-minutes."]}}